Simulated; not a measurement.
{"formula": "La3Zn8", "space_group": "Immm", "property": "electric field gradients and quadrupole couplings", "method": {"name": "r²SCAN", "program": "dft", "known_error": "In our tests on 74 crystals, none a known magnet or with a U, 83 quadrupole couplings lay typically 10% from the measured ones, but small ones can be far off, and in four salts with nearly degenerate d orbitals Fe's Mössbauer splittings were mostly 1.6 to 3 times too large."}, "notes": ["The gradients are for atoms at rest. Vzz is the tensor's principal value of largest size. A coupling is the size of eQVzz/h, for the isotope's tabulated quadrupole moment Q (Stone, IAEA, INDC(NDS)-0833, 2021). A site's number counts its element's sites in the structure's order.", "The gradients are those of the magnetic state, whose order, uneven filling of the orbitals or slight distortion can give a site a gradient or an asymmetry that the structure's symmetry forbids. Where it makes a site's atoms differ, the largest is given. An NQR line leaves out the hyperfine field of that order, which would split it."], "caution": "Some of these results are doubtful; see the notes after them.", "structure": {"cell": {"a": 4.194, "b": 4.397, "c": 25.897}, "sites": [["La", "2a", 0, 0, 0], ["La", "4j", 0.5, 0, 0.3482], ["Zn", "4i", 0, 0, 0.2508], ["Zn", "4i", 0, 0, 0.45], ["Zn", "4j", 0.5, 0, 0.0988], ["Zn", "4j", 0.5, 0, 0.1966]], "relaxed_in": "r²SCAN", "starting_structure": "a calculated one from the Alexandria database"}, "values": {"sites": {"La1": {"Vzz_1e21_V_per_m2": -7.61, "asymmetry": 0.37, "Vzz_axis": "along a", "isotope": "139La", "quadrupole_coupling_size_MHz": 37.9, "highest_NQR_line_MHz": 8.01}, "La2": {"Vzz_1e21_V_per_m2": -5.82, "asymmetry": 0.71, "Vzz_axis": "along a", "isotope": "139La", "quadrupole_coupling_size_MHz": 29.0, "highest_NQR_line_MHz": 5.88}, "Zn1": {"Vzz_1e21_V_per_m2": -2.42, "asymmetry": 0.12, "isotope": "67Zn", "quadrupole_coupling_size_MHz": 7.14, "highest_NQR_line_MHz": 2.14}, "Zn2": {"Vzz_1e21_V_per_m2": 7.13, "asymmetry": 0.03, "isotope": "67Zn", "quadrupole_coupling_size_MHz": 21.0, "highest_NQR_line_MHz": 6.31}, "Zn3": {"Vzz_1e21_V_per_m2": 7.17, "asymmetry": 0.04, "isotope": "67Zn", "quadrupole_coupling_size_MHz": 21.2, "highest_NQR_line_MHz": 6.35}, "Zn4": {"Vzz_1e21_V_per_m2": -0.41, "asymmetry": 0.93, "isotope": "67Zn", "quadrupole_coupling_size_MHz": 1.22, "highest_NQR_line_MHz": 0.326}}}, "ground_state": {"method": "r²SCAN", "program": "dft", "energy_above_hull_meV_per_atom": 27, "magnetic_order": "ferromagnetic", "kind_of_order_is_decided_in_this_method": false}, "notes_on_the_results": {"notes": ["At Zn1, Zn2, Zn3 and Zn4, a coarser mesh of k-points may change the gradient by up to a quarter, or by 0.04 × 10²¹ V/m² where it is small.", "Where the asymmetry is near 1, Vzz's sign and axis say little.", "The remaining notes are on the crystal's structure and ground state.", "The magnetic order is undecided, since the lowest states are too close to rank with confidence. DFT often gives a metal weak moments that the real one lacks, so this one's may not be real."]}, "run_times": {"this_property": ["r²SCAN single point with electric field gradients, 2 runs (11 atoms, spin-polarised): 43 s (400 k-points) and 67 s (880 k-points) on 16 vCPUs (AMD EPYC)."]}}